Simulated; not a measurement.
{"formula": "Ba2FeCmO6", "space_group": "Fm-3m", "property": "optical response and colour of a metal", "method": {"name": "r²SCAN+U (U = 2.5 eV on Fe)", "program": "dft", "known_error": "In our tests on 21 metals, its reflectance near 633 nm missed the measured one by 4 percentage points in the median, but by 19 to 28 in copper, TiN and AuAl₂, and in an earlier test by 38 in VN."}, "notes": ["The spectrum is that of independent particles, without local fields or spin–orbit coupling. The free electrons' damping isn't calculated, but taken as 0.1 eV. The transitions between bands are smeared by 0.1 eV, and their lifetimes, which would smooth peaks and dips, are left out.", "A reflectance is a flat surface's at normal incidence, and the colour is that of its mirror reflection in daylight. They and ε are means over polarisations. The film is free-standing and has that mean ε, and the sunlight is AM1.5G. The sphere is far smaller than the wavelength, and a value for a range is a mean over photon energy. The dip is the lowest clear local minimum from 390 to 750 nm, and its place is only rough.", "These are the figures of the magnetic order that is given, and can change much with that order. The plasma energy and colour can be far off if the moments are false. Correlation, which makes the electrons of a narrow f band heavier, is left out, so the real plasma energies are probably lower. r²SCAN+U misplaces the f levels of Cm, so the transitions from or to them are unreliable.", "The lowest plasmon is taken as the first energy at which ε₁ rises through zero with an ε₂ under 2, or under 5 if that zero is sharp. The strongest peak of energy loss can lie far higher.", "The remaining notes are on the crystal's structure and ground state.", "Nearly all the compounds of Cm from which the hull is built are copies of like elements' compounds, so a missing competing phase is likelier than usual.", "r²SCAN+U can choose the wrong magnetic order, or give one to a crystal that really has none."], "caution": "The crystal's structure or ground state is in some doubt; see the notes after the results.", "structure": {"cell": {"a": 8.319}, "sites": [["Ba", "8c", 0.25, 0.25, 0.25], ["Fe", "4a", 0, 0, 0], ["Cm", "4b", 0.5, 0.5, 0.5], ["O", "24e", 0.2375, 0, 0]], "relaxed_in": "r²SCAN+U (U = 2.5 eV on Fe)", "starting_structure": "a guess, made by putting other elements into another crystal's structure, with its cell estimated from like compounds, by learned potentials and a fit to DFT's volumes"}, "values": {"unscreened_plasma_energy_of_free_electrons_eV": 2.22, "lowest_plasmon_eV": 1.01, "interband_onset_eV": null, "width_of_clear_window_above_plasmon_eV": 0.0, "reflectance_percent": {"450 nm": 9, "550 nm": 10, "633 nm": 28, "650 nm": 31}, "permittivity_at_633_nm": {"ε1": -0.54, "ε2": 2.8}, "dip_in_reflectance": {"wavelength_nm": 490, "reflectance_percent": 7}, "interband_ε2": {"0.5 eV": 15, "0.75 eV": 5.8, "1 eV": 3.4, "1.25 eV": 11, "1.5 eV": 8.0, "2 eV": 2.5, "3 eV": 1.4, "5 eV": 1.4}, "plasmonic_quality_−ε1/ε2_at_633_nm": 0.19, "colour_CIELAB": {"L*": 43, "a*": 25, "b*": 14, "C*": 29}, "sunlight_absorbed_by_an_opaque_piece_percent": 67, "daylight_through_a_10_nm_film_percent": 82, "absorption_of_a_small_sphere_in_water_um2_per_um3": {"400 to 700 nm": 18, "700 to 1350 nm": 18}, "mean_interband_ε2_from_800_to_2500_nm": 7.7}, "ground_state": {"method": "r²SCAN+U", "program": "dft", "energy_above_hull_meV_per_atom": 0, "magnetic_order": "ferromagnetic"}, "notes_on_the_results": {"notes": ["With the transitions between bands, the lowest plasmon lies at 1.01 eV, where the mean ε₁ rises through zero and ε₂, with the free electrons' part, is 3.9. With such a loss a zero counts only if its width is under a fifth of its energy, and this one's width is 0.20 eV, which depends on the assumed damping.", "Up to 8 eV, the mean ε₂ of the transitions between bands has local peaks of 13 at 1.3 eV, 4.7 at 4.0 eV and 3.3 at 6.0 eV. It is already over 1 at 0.3 eV, the lowest energy that is looked at, so no onset is given. It is over 1 at the plasmon, so no clear window, in which it would stay under 1, opens there.", "Between 0.5 and 5 eV, a small sphere of it in water absorbs with its most prominent peak at 1.79 eV, where its cross-section for each volume is 40 μm² per μm³ and ε is −1.5 + 3.7i. The sphere's plasmon needs ε₁ near −3.5 and a small ε₂.", "The remaining notes are on the crystal's structure and ground state.", "The crystal comes out as a metal with its U, which suits insulators: a U favours moments, and an order of charges or orbitals that would open a gap can be missed."]}, "run_times": {"this_property": ["r²SCAN+U single point with independent-particle optics (10 atoms, 864 k-points, 72 empty bands, k·p interpolation between the k-points, spin-polarised): 65 min on 4 vCPUs (Intel Xeon)."]}}